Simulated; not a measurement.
{"subject": "Diffusion of one Ir adatom on one layer of pseudomorphic Ru on Ir(111)", "series": ["Adatoms on one layer of pseudomorphic Ru on Ir(111), in which the adatom changes", "Ir adatoms on Ir(111), with a pseudomorphic cap beneath them, in which the cap changes"], "substrate": "The cell has Ir₄₈Ru₁₆ and one adatom, in 10.84 × 10.84 Å at 60°, and is 22.1 Å high. It was cut from the fcc crystal (a = 3.834 Å in r²SCAN+rVV10), with close-packed rows along x, and its lowest 32 atoms are held. The added element's arrangement is a chosen model, begun on the sites that continue the metal's own stacking, and wasn't compared with others, such as mixed, clustered or misfitted ones. The clean slab was relaxed in each semilocal method, also from one random shake, which found nothing lower by over 0.02 eV. No other reconstruction was tried, whatever the real face does.", "method": {"r²SCAN+rVV10": "Plane-wave PAW in the DFT code, with a cutoff of 570 eV (the middle of a smooth one), 3 × 3 k-points centred on Γ, Gaussian smearing of 0.15 eV extrapolated to zero, and a dipole correction. Spin is collinear, with a free moment. Each site and saddle is converged to 0.03 eV/Å on DFT's own forces, and each saddle's DFT curvature along its path is negative or nearly zero, unless a doubt says otherwise. Forces had an SCF tolerance of 1e-6 eV an atom, which is looser than the default. Each energy had the default, and the program's search for lower electronic states.", "PBEsol": "Converged in the same way at its own lattice constant (-0.1%), with a cutoff of 420 eV. Its points began at r²SCAN+rVV10's, and it had no search of its own for other sites or paths.", "RPBE": "Converged in the same way at its own lattice constant (+1.4%), with a cutoff of 420 eV. Its points began at r²SCAN+rVV10's, and it had no search of its own for other sites or paths.", "search": "The learned potential PET-MAD-S v1.6.0 and then PET-OMAD-S v1.0.0, corrected to this case's 13 r²SCAN+rVV10 points, proposed the structures. From 6 unlike places it found 2 sites and traced 2 paths between sites, and 4 exchanges with one surface atom, of which DFT followed the lowest if it came within about 0.6 eV of the hops. Every energy here is DFT's, but which sites a saddle joins, and the stability of each point in other directions, rest on that corrected potential. An exchange that DFT didn't follow can still end far below the adatom's lowest site.", "left_out": "The energies have no zero-point or thermal part, and no spin–orbit coupling. The cell is neutral, and the surface has no defects but those named."}, "known_errors": ["No measurement on a strained, capped, alloyed or partly covered metal was compared. Against 87 measured barriers on flat faces, mostly of metals, r²SCAN+rVV10's median error is 26% (0.08 eV), more often too high than too low, which misses our mark of 20%. Between cases that share an adatom or a substrate and differ by over 0.1 eV, it has the right order in 169 of 186 pairs, with a mean error of 47% of the mean difference. The measurements have errors too, and those of different laboratories sometimes differ severalfold. On the 67 that all three have, the median errors are 25% in r²SCAN+rVV10, 26% in PBEsol and 19% in RPBE.", "Against 26 measured adsorption energies of metal atoms, nearly all on metals, r²SCAN+rVV10's median error is 26% (0.53 eV; always guessing the measured median gives 15%), and it binds too strongly in 21. That misses our mark of 10%.", "A harder search from other starts, begun on another potential, was made for 24 random cases of this sort. It changed none of 31 barriers by over 0.03 eV, and 2 more had a value in only one of the searches. Rearranged structures are only met by chance, and it met one over 0.1 eV below the usual search's lowest in 1 of those cases. In one its lowest site was 1.6 eV (20%) higher.", "In 15 random cases on flat metals, two more layers with a finer k-mesh and more vacuum changed barriers by a mean of 0.01 eV (2% of their mean size) and at most 0.03 eV, and adsorption energies by a mean of 0.04 eV (1% or less of their mean size) and at most 0.14 eV. In 1 case the larger cell gave no barrier. In one more the two cells' lowest sites were unlike structures, 2.8 eV apart.", "In 11 random cases on flat metals, a wider cell changed barriers by a mean of 0.01 eV (3% of their mean size) and at most 0.07 eV, and adsorption energies by a mean of 0.04 eV (1% of their mean size) and at most 0.11 eV. In one more the two cells' lowest sites were unlike structures, 1.1 eV apart."], "meanings": "An adsorption energy is from the clean slab and the free atom, and is negative where the atom binds. A barrier for hopping is the highest saddle on the lowest route that was found from the adatom's lowest site to a copy of it, less that site's energy. A structure counts as rearranged, and not as a site, if an atom of the slab has left its place, or if the adatom lies over 2 Å below where it would touch the slab from above (by covalent radii).", "doubts": ["Some of these results are doubtful; see the notes after them."], "energies_eV": {"barrier for hopping, in the easiest direction": {"r²SCAN+rVV10": 0.555, "PBEsol": 0.582, "RPBE": 0.522}, "adsorption energy": {"r²SCAN+rVV10": -6.51, "PBEsol": -7.242, "RPBE": -5.754}}, "agreement_between_methods": ["The barrier for hopping spans 0.060 eV among these 3 methods, or 11% of their mean size.", "The adsorption energy spans 1.488 eV among these 3 methods, or 23% of their mean size.", "They agree on the sign of each energy that more than one of them gives."], "rates_per_second": {"about": "At 25, 100, 250 and 400 °C, for crossing one copy of that saddle from the site that its barrier counts from, by transition-state theory with no tunnelling or recrossing. Every method takes r²SCAN+rVV10's prefactors, which treat the adatom alone, on a held slab, as a quantum harmonic oscillator. The prefactors haven't been checked against measurements, and an error of 0.1 eV in a barrier changes a rate 49-fold at 25 °C and 5.6-fold at 400 °C.", "hopping, in the easiest direction": {"prefactor": "2.6e12, 2.6e12, 2.6e12, 2.6e12 (from vibrations of 2.9, 2.9 and 4.7 THz at the site, and 3.2 and 4.7 THz across the saddle)", "r²SCAN+rVV10": "1.1e3, 8.4e4, 1.2e7, 1.8e8", "PBEsol": "3.8e2, 3.6e4, 6.5e6, 1.2e8", "RPBE": "4.0e3, 2.4e5, 2.5e7, 3.2e8", "fastest_over_slowest": "10, 6.5, 3.8, 2.8"}}, "routes_in_r²SCAN+rVV10": {"barrier for hopping, in the easiest direction": "Routes of this height span the whole plane. On the corrected potential one of them has 2 moves, of 1.6 and 1.6 Å, and advances by (-1.4, -2.4) Å."}, "sites_and_saddles_in_r²SCAN+rVV10": {"lowest site": {"place": "an hcp hollow (above an atom of the second layer)", "nearest_neighbours_A": "3 Ru at 2.39", "height_over_the_clean_slab's_outermost_atom_A": 1.69, "most_displaced_atom_of_the_slab": "Ru, by 0.20 Å", "adatom's_Bader_charge_e": -0.33, "adatom's_Hirshfeld_moment_muB": 0.0, "change_in_the_work_function_eV": -0.34, "atoms_around_the_adatom_A": "Ir 0.00 0.00 0.00; Ru -1.52 0.88 -1.63; Ru 0.00 -1.75 -1.63; Ru 1.52 0.88 -1.63; Ru -2.73 -1.58 -1.69; Ru 0.00 3.16 -1.69; Ru 2.74 -1.58 -1.69; Ir 0.00 0.00 -3.80"}, "saddle of the hop": {"energy_over_the_lowest_site_eV": 0.555, "place": "0.2 Å from a bridge", "nearest_neighbours_A": "2 Ru at 2.35, 1 Ru at 2.78", "height_over_the_clean_slab's_outermost_atom_A": 1.82, "most_displaced_atom_of_the_slab": "Ru, by 0.20 Å", "adatom's_Bader_charge_e": -0.32, "adatom's_Hirshfeld_moment_muB": 0.92, "cell's_moment_muB": 1.85, "change_in_the_work_function_eV": -0.36, "adatom's_rough_share_of_the_motion_along_the_path": 0.86, "atoms_around_the_adatom_A": "Ir 0.00 0.00 0.00; Ru 0.90 -1.26 -1.77; Ru -0.64 1.41 -1.77; Ru -1.87 -1.08 -1.74; Ru 2.22 1.28 -1.78; Ru -0.52 -3.46 -1.82; Ru -3.26 1.28 -1.82; Ir 0.84 0.49 -3.93; Ru 0.84 3.64 -1.83; Ru 3.57 -1.09 -1.83"}, "other site 1": {"energy_over_the_lowest_site_eV": 0.259, "place": "an fcc hollow (above no atom of the second layer)", "nearest_neighbours_A": "3 Ru at 2.38", "height_over_the_clean_slab's_outermost_atom_A": 1.71, "most_displaced_atom_of_the_slab": "Ru, by 0.23 Å", "adatom's_Bader_charge_e": -0.33, "adatom's_Hirshfeld_moment_muB": 0.0, "change_in_the_work_function_eV": -0.3, "atoms_around_the_adatom_A": "Ir 0.00 0.00 0.00; Ru -1.53 -0.88 -1.60; Ru 0.00 1.76 -1.60; Ru 1.53 -0.88 -1.60; Ru 0.00 -3.17 -1.70; Ru -2.74 1.59 -1.70; Ru 2.75 1.59 -1.70; Ir 0.00 -1.55 -3.79; Ir -1.34 0.77 -3.79; Ir 1.34 0.77 -3.79"}}, "clean_surface": {"work_function_eV": {"r²SCAN+rVV10": 5.29, "PBEsol": 5.3, "RPBE": 4.98}, "top_layer's_d_band_centre_from_the_Fermi_level_eV": {"r²SCAN+rVV10": {"Ru": -1.53}}}, "free_atom": {"moment_muB": {"r²SCAN+rVV10": 3.0, "PBEsol": 3.0, "RPBE": 3.0}}, "notes_on_the_results": {"doubts": ["For the lowest site, the program warned in r²SCAN+rVV10 that it couldn't confirm the electronic state as the lowest."]}, "run_times": ["r²SCAN+rVV10 relaxation of a bulk metal in the DFT code (1 atoms): 12 s on 8 vCPUs (AMD EPYC).", "r²SCAN+rVV10 relaxation of a clean slab (64 atoms): 967 s on 16 vCPUs (AMD EPYC).", "search for sites and paths on the learned potential PET-MAD-S v1.6.0 (65 atoms): 164 s on 8 vCPUs (AMD EPYC).", "r²SCAN+rVV10 single points that steer the search in the DFT code, 2 runs (65 atoms): 325 to 438 s each on 16 vCPUs (AMD EPYC).", "search for sites and paths on the learned potential PET-OMAD-S v1.0.0, corrected to the DFT points so far, 2 runs (65 atoms): 92 to 150 s each on 8 vCPUs (AMD EPYC, Intel Xeon).", "r²SCAN+rVV10 points that settle a minimum, and its search for lower states, in the DFT code, 2 runs (65 atoms): 1,999 to 2,653 s each on 16 vCPUs (AMD EPYC).", "r²SCAN+rVV10 points that settle a saddle, and its search for lower states, in the DFT code (65 atoms): 1,352 s on 16 vCPUs (AMD EPYC).", "r²SCAN+rVV10 single point of a clean slab, with the search for lower states, in the DFT code (64 atoms): 1,285 s on 16 vCPUs (AMD EPYC).", "r²SCAN+rVV10 states of a free atom in the DFT code (1 atoms): 242 s on 8 vCPUs (AMD EPYC).", "r²SCAN+rVV10 single points for the adatom's vibrations in the DFT code, 2 runs (65 atoms): 427 to 1,086 s each on 16 vCPUs (AMD EPYC, Intel Xeon).", "PBEsol relaxation of a bulk metal in the DFT code (1 atoms): 8 s on 8 vCPUs (AMD EPYC).", "PBEsol relaxation of a clean slab, 2 runs (64 atoms): 16 to 181 s each on 16 vCPUs (AMD EPYC).", "PBEsol single point of a clean slab, with the search for lower states, in the DFT code (64 atoms): 366 s on 16 vCPUs (AMD EPYC).", "PBEsol states of a free atom in the DFT code (1 atoms): 30 s on 8 vCPUs (AMD EPYC).", "PBEsol points that settle a minimum, and its search for lower states, in the DFT code, 2 runs (65 atoms): 315 to 377 s each on 16 vCPUs (AMD EPYC).", "PBEsol points that settle a saddle, and its search for lower states, in the DFT code (65 atoms): 472 s on 16 vCPUs (AMD EPYC).", "RPBE relaxation of a bulk metal in the DFT code (1 atoms): 9 s on 8 vCPUs (AMD EPYC).", "RPBE relaxation of a clean slab, 2 runs (64 atoms): 21 to 223 s each on 16 vCPUs (AMD EPYC).", "RPBE single point of a clean slab, with the search for lower states, in the DFT code (64 atoms): 297 s on 16 vCPUs (AMD EPYC).", "RPBE states of a free atom in the DFT code (1 atoms): 49 s on 8 vCPUs (AMD EPYC).", "RPBE points that settle a minimum, and its search for lower states, in the DFT code, 2 runs (65 atoms): 433 to 446 s each on 16 vCPUs (AMD EPYC).", "RPBE points that settle a saddle, and its search for lower states, in the DFT code (65 atoms): 730 s on 16 vCPUs (AMD EPYC)."]}